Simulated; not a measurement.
{"formula": "KZnSF", "space_group": "P6_3mc", "property": "refractive index and optical absorption", "method": {"name": "r²SCAN by independent particles, moved to HSE06's gap, without excitons, local fields, phonons or spin–orbit coupling", "program": "dft", "known_error": "In our tests on 54 crystals with direct gaps over 1.2 eV, it missed the refractive index measured below the gap by 3% on average, while Abbe numbers were about a quarter too high, and absorption near the edge was often only half the measured."}, "notes": ["The onsets share the error of HSE06's gap. In our tests on 150 semiconductors to which it gave 1 to 4 eV, HSE06 missed the measured gap by 0.3 eV on average, and was up to about 1 eV too narrow in ionic ones.", "The remaining notes are on the crystal's structure and ground state.", "The gap in r²SCAN is typically 20 to 30% too narrow, by our tests."], "structure": {"cell": {"a": 3.897, "c": 12.381}, "sites": [["K", "2b", "1/3", "2/3", 0], ["Zn", "2a", 0, 0, 0.2499], ["S", "2b", "1/3", "2/3", 0.6965], ["F", "2a", 0, 0, 0.4081]], "relaxed_in": "r²SCAN", "starting_structure": "a calculated one from the Alexandria database"}, "values": {"refractive_index_at_long_wavelengths": 1.85, "electronic_permittivity": 3.4, "refractive_index_at_589_nm": 1.9, "refractive_index_at_589_nm_by_polarisation": {"across c": 1.98, "along c": 1.73}, "birefringence_at_long_wavelengths": 0.209, "birefringence_at_589_nm": 0.246, "abbe_number": 22, "onset_of_direct_absorption_at_1_per_μm_eV": 3.89, "onset_above_band_gap_eV": 0.01, "onset_of_direct_absorption_at_10_per_μm_eV": 4.34, "direct_absorption_at_589_nm_per_μm": 0, "efficiency_of_an_ideal_solar_cell_0.5_μm_thick_by_direct_absorption_percent": 0.1}, "ground_state": {"method": "r²SCAN", "program": "dft", "energy_above_hull_meV_per_atom": 27, "magnetic_order": "none"}, "notes_on_the_results": {"notes": ["Every transition is moved up by 0.71 eV, which makes the least direct gap 3.88 eV, as in HSE06. That is also its band gap.", "The transition across r²SCAN's least direct gap, at Γ, is allowed: its Kane energy 2|p|²/m is 7.29 eV, as a mean over polarisations (11 across c and 0.00 along c). That is summed over the 4 transitions within about 0.03 eV of the lowest.", "Some polarisation reaches 1 per μm at 3.88 eV, and at 4.82 eV all of them do, a spread of 0.94 eV. By axis, it is first reached at 3.88 eV across c and 4.82 eV along c.", "Up to 11 eV, the mean ε₂, smoothed by 0.1 eV, has peaks of 7.2 at 6.5 eV, 6.0 at 7.4 eV and 4.6 at 9.3 eV."]}, "run_times": {"this_property": ["HSE06 single point (8 atoms, 50 k-points): 8 s on 16 vCPUs (Intel Xeon).", "r²SCAN single point with independent-particle optics (8 atoms, 147 k-points, 66 bands, k·p interpolation between the k-points): 32 s on 4 vCPUs (Intel Xeon).", "r²SCAN single point with independent-particle optics (8 atoms, 147 k-points, 1 k-point for the optics, 16 empty bands): 11 s on 4 vCPUs (Intel Xeon).", "Together these used 5.0 vCPU-minutes."]}}